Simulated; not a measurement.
{"formula": "Ba2La2Cu2Fe2O11", "space_group": "P4mm", "property": "Bader charges", "method": {"name": "r²SCAN+U (U = 3 eV on Cu and 2.5 eV on Fe), with Bader's analysis of the density", "program": "our DFT code", "known_error": "In our tests on over 100 crystals, our DFT code's and VASP's mean charges of an element differed by 0.01 e in the median, and by about 0.3 e at most, in perchlorates, where our DFT code's match a calculation with all the electrons."}, "notes": ["Sites are numbered by element in the order of the structure's list, and are given only where an element's atoms differ by 0.05 e or more.", "A Bader charge is not an oxidation state: in a salt it's usually smaller, and in an alloy it also counts how the atoms share the space.", "Our own script averages the atoms' charges, and gives any maximum of the density on a bond between two like atoms of a non-metal or metalloid to those atoms.", "Electrons between the atoms, as in an electride, count as an atom's unless the density has a maximum there.", "The remaining notes are on the crystal's structure and ground state.", "r²SCAN+U can choose the wrong magnetic order, or give one to a crystal that really has none."], "caution": "The crystal's structure or ground state is in some doubt; see the notes after the results.", "structure": {"cell": {"a": 5.572, "c": 7.833}, "sites": [["Ba", "2c", 0.5, 0, 0], ["La", "2c", 0.5, 0, 0.4923], ["Cu", "1a", 0, 0, 0.754], ["Cu", "1b", 0.5, 0.5, 0.2571], ["Fe", "1a", 0, 0, 0.2489], ["Fe", "1b", 0.5, 0.5, 0.7278], ["O", "1a", 0, 0, 0.0028], ["O", "1a", 0, 0, 0.5066], ["O", "1b", 0.5, 0.5, 0.5015], ["O", "4d", 0.2529, 0.2529, 0.266], ["O", "4d", 0.266, 0.266, 0.7467]], "relaxed_in": "r²SCAN+U (U = 3 eV on Cu and 2.5 eV on Fe)", "starting_structure": "a calculated one from the Alexandria database"}, "values": {"mean_charges_e": {"Ba": 1.55, "La": 2.19, "Cu": 1.2, "Fe": 1.85, "O": -1.23}, "charges_of_unlike_sites_e": {"Cu1": 1.27, "Cu2": 1.14, "Fe1": 1.89, "Fe2": 1.8, "O1": -1.28, "O2": -1.28, "O3": -1.1, "O4": -1.27, "O5": -1.21}, "mean_basin_volumes_Å3": {"Ba": 21.8, "La": 17.8, "Cu": 9.2, "Fe": 7.7, "O": 11.9}}, "ground_state": {"method": "r²SCAN+U", "program": "our DFT code", "energy_above_hull_meV_per_atom": 77, "magnetic_order": "ferrimagnetic"}, "notes_on_the_results": {"notes": ["The remaining notes are on the crystal's structure and ground state.", "The Cu and Fe ions lie on a symmetry axis and, by a rough count from the net moment, may have their d level partly filled, and no run started from a Jahn–Teller distortion that alternates from ion to ion. So r²SCAN+U could have missed a gap that needs such a distortion, or an order of the orbitals or charges.", "The crystal comes out as a metal with its U, which suits insulators: a U favours moments, and an order of charges or orbitals that would open a gap can be missed."]}, "run_times": {"this_property": ["Our DFT code, r²SCAN+U single point with Bader charges (19 atoms, 392 k-points, spin-polarised): 70 s on 16 vCPUs (AMD EPYC)."]}}